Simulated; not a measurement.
{"formula": "C16H20Cl2CuN8O6", "space_group": "P-1", "property": "electric field gradients and quadrupole couplings", "method": {"name": "r²SCAN+rVV10", "program": "dft", "known_error": "In our tests on 74 crystals, none a known magnet or with a U, 83 quadrupole couplings lay typically 10% from the measured ones, but small ones can be far off, and in four salts with nearly degenerate d orbitals Fe's Mössbauer splittings were mostly 1.6 to 3 times too large."}, "notes": ["The gradients are for atoms at rest. Vzz is the tensor's principal value of largest size. A coupling is the size of eQVzz/h, for the isotope's tabulated quadrupole moment Q (Stone, IAEA, INDC(NDS)-0833, 2021). A site's number counts its element's sites in the structure's order.", "The gradients are those of the magnetic state, whose order, uneven filling of the orbitals or slight distortion can give a site a gradient or an asymmetry that the structure's symmetry forbids. Where it makes a site's atoms differ, the largest is given. An NQR line leaves out the hyperfine field of that order, which would split it.", "Our tests had no ²H, and no ¹⁴N in a molecule. Where water or a CH₃, NH₃ or NH₄ group turns, a measured coupling is an average, and can be far smaller.", "The remaining notes are on the crystal's structure and ground state.", "r²SCAN binds monovalent Cu in oxides too weakly against divalent Cu and the metal, by about 0.1 eV for each Cu atom in our test against measurement. So it makes Cu₂O unstable against CuO and Cu, though the real one is stable. r²SCAN binds monovalent Cu in halides too weakly against divalent Cu and the metal, by 0.3 to 0.5 eV for each Cu atom in our tests against measurement. So it makes the real CuCl, CuBr and CuI unstable, and halides with less Cu too stable.", "Without a U, the gap in r²SCAN+rVV10 of a compound with moments on an open d shell can be several times too narrow.", "r²SCAN+rVV10 can choose the wrong magnetic order, or give one to a crystal that really has none."], "caution": "Some of these results are doubtful; see the notes after them.", "structure": {"cell": {"a": 7.579, "b": 7.993, "c": 9.847, "alpha": 98.8, "beta": 103.18, "gamma": 118.6}, "sites": [["Cu", "1a", 0, 0, 0], ["C", "2i", 0.1068, 0.2625, 0.4947], ["C", "2i", 0.203, 0.6715, 0.2974], ["C", "2i", 0.2382, 0.3926, 0.2183], ["C", "2i", 0.3742, 0.3111, 0.2276], ["C", "2i", 0.379, 0.84, 0.7506], ["C", "2i", 0.411, 0.0483, 0.1485], ["C", "2i", 0.4143, 0.579, 0.6753], ["C", "2i", 0.4504, 0.2977, 0.6], ["O", "2i", 0.05, 0.2973, 0.1369], ["O", "2i", 0.3554, 0.6356, 0.0063], ["O", "2i", 0.3706, 0.1245, 0.5294], ["N", "2i", 0.2906, 0.1264, 0.1405], ["N", "2i", 0.2915, 0.6566, 0.6635], ["N", "2i", 0.3325, 0.3883, 0.5898], ["N", "2i", 0.3344, 0.5836, 0.3091], ["H", "2i", 0.011, 0.1724, 0.5529], ["H", "2i", 0.052, 0.3589, 0.464], ["H", "2i", 0.0929, 0.1625, 0.3991], ["H", "2i", 0.0617, 0.5785, 0.3235], ["H", "2i", 0.1509, 0.6705, 0.1846], ["H", "2i", 0.2763, 0.4936, 0.9537], ["H", "2i", 0.2805, 0.9043, 0.7433], ["H", "2i", 0.2973, 0.8222, 0.3731], ["H", "2i", 0.3432, 0.8993, 0.0762], ["H", "2i", 0.5041, 0.6754, 0.0481], ["Cl", "2i", 0.1452, 0.1682, 0.8389]], "relaxed_in": "r²SCAN+rVV10", "starting_structure": "a measured one from the Crystallography Open Database"}, "values": {"sites": {"Cu": {"Vzz_1e21_V_per_m2": -14.7, "asymmetry": 0.33, "Vzz_axis": "at 87° to its shortest bond (to N)", "isotope": "63Cu", "quadrupole_coupling_size_MHz": 78.0, "highest_NQR_line_MHz": 39.7}, "C1": {"Vzz_1e21_V_per_m2": 4.34, "asymmetry": 0.06}, "C2": {"Vzz_1e21_V_per_m2": 4.3, "asymmetry": 0.16}, "C3": {"Vzz_1e21_V_per_m2": 2.86, "asymmetry": 0.64}, "C4": {"Vzz_1e21_V_per_m2": -1.37, "asymmetry": 0.44}, "C5": {"Vzz_1e21_V_per_m2": 3.85, "asymmetry": 0.59}, "C6": {"Vzz_1e21_V_per_m2": -2.96, "asymmetry": 0.89}, "C7": {"Vzz_1e21_V_per_m2": -2.08, "asymmetry": 0.95}, "C8": {"Vzz_1e21_V_per_m2": -1.96, "asymmetry": 0.95}, "O1": {"Vzz_1e21_V_per_m2": -13.9, "asymmetry": 0.29, "isotope": "17O", "quadrupole_coupling_size_MHz": 8.62, "highest_NQR_line_MHz": 2.54}, "O2": {"Vzz_1e21_V_per_m2": -14.7, "asymmetry": 0.83, "isotope": "17O", "quadrupole_coupling_size_MHz": 9.1, "highest_NQR_line_MHz": 2.47}, "O3": {"Vzz_1e21_V_per_m2": -14.6, "asymmetry": 0.28, "isotope": "17O", "quadrupole_coupling_size_MHz": 9.01, "highest_NQR_line_MHz": 2.66}, "N1": {"Vzz_1e21_V_per_m2": -6.59, "asymmetry": 0.39, "isotope": "14N", "quadrupole_coupling_size_MHz": 3.26, "highest_NQR_line_MHz": 2.76}, "N2": {"Vzz_1e21_V_per_m2": -9.72, "asymmetry": 0.2, "isotope": "14N", "quadrupole_coupling_size_MHz": 4.8, "highest_NQR_line_MHz": 3.84}, "N3": {"Vzz_1e21_V_per_m2": -7.73, "asymmetry": 0.11, "isotope": "14N", "quadrupole_coupling_size_MHz": 3.82, "highest_NQR_line_MHz": 2.98}, "N4": {"Vzz_1e21_V_per_m2": -6.58, "asymmetry": 0.23, "isotope": "14N", "quadrupole_coupling_size_MHz": 3.25, "highest_NQR_line_MHz": 2.63}, "H1": {"Vzz_1e21_V_per_m2": 2.68, "asymmetry": 0.06, "isotope": "2H", "quadrupole_coupling_size_MHz": 0.185, "highest_NQR_line_MHz": 0.142}, "H2": {"Vzz_1e21_V_per_m2": 2.73, "asymmetry": 0.08, "isotope": "2H", "quadrupole_coupling_size_MHz": 0.189, "highest_NQR_line_MHz": 0.145}, "H3": {"Vzz_1e21_V_per_m2": 2.72, "asymmetry": 0.08, "isotope": "2H", "quadrupole_coupling_size_MHz": 0.188, "highest_NQR_line_MHz": 0.145}, "H4": {"Vzz_1e21_V_per_m2": 2.71, "asymmetry": 0.1, "isotope": "2H", "quadrupole_coupling_size_MHz": 0.188, "highest_NQR_line_MHz": 0.145}, "H5": {"Vzz_1e21_V_per_m2": 2.74, "asymmetry": 0.06, "isotope": "2H", "quadrupole_coupling_size_MHz": 0.189, "highest_NQR_line_MHz": 0.145}, "H6": {"Vzz_1e21_V_per_m2": 3.96, "asymmetry": 0.11, "isotope": "2H", "quadrupole_coupling_size_MHz": 0.273, "highest_NQR_line_MHz": 0.213}, "H7": {"Vzz_1e21_V_per_m2": 2.7, "asymmetry": 0.08, "isotope": "2H", "quadrupole_coupling_size_MHz": 0.186, "highest_NQR_line_MHz": 0.143}, "H8": {"Vzz_1e21_V_per_m2": 2.71, "asymmetry": 0.06, "isotope": "2H", "quadrupole_coupling_size_MHz": 0.188, "highest_NQR_line_MHz": 0.144}, "H9": {"Vzz_1e21_V_per_m2": 2.57, "asymmetry": 0.07, "isotope": "2H", "quadrupole_coupling_size_MHz": 0.178, "highest_NQR_line_MHz": 0.137}, "H10": {"Vzz_1e21_V_per_m2": 3.89, "asymmetry": 0.12, "isotope": "2H", "quadrupole_coupling_size_MHz": 0.269, "highest_NQR_line_MHz": 0.21}, "Cl": {"Vzz_1e21_V_per_m2": 10.2, "asymmetry": 0.15, "isotope": "35Cl", "quadrupole_coupling_size_MHz": 20.2, "highest_NQR_line_MHz": 10.1}}}, "ground_state": {"method": "r²SCAN+rVV10", "program": "dft", "energy_above_hull_meV_per_atom": 189, "magnetic_order": "ferromagnetic", "kind_of_order_is_decided_in_this_method": false}, "notes_on_the_results": {"notes": ["By Löwdin's projections, Cu's d orbitals hold 9.35 electrons, and dxy + dx²−y² − (dxz + dyz)/2 − dz² is −0.55, with z along the axis of Vzz. These counts move charge from anions to cations, so they compare only between sites with like neighbours, and to about 0.03 electron. A positive imbalance makes Vzz more positive, but uneven p orbitals, which aren't counted, often outweigh it.", "Where the asymmetry is near 1, Vzz's sign and axis say little.", "The remaining notes are on the crystal's structure and ground state.", "Its volume ends 7% smaller than in the measured structure from which it began. The calculation leaves out thermal and zero-point expansion.", "The magnetic order is undecided, since the lowest states are too close to rank with confidence. The spins lie 7.6 Å or more apart and hardly couple, so they would be paramagnetic at all but the lowest temperatures."]}, "run_times": {"this_property": ["r²SCAN+rVV10 single point with electric field gradients (53 atoms, 96 k-points, spin-polarised): 85 s on 16 vCPUs (AMD EPYC).", "r²SCAN+rVV10 single point (53 atoms, 96 k-points, spin-polarised): 79 s on 16 vCPUs (AMD EPYC).", "Together these used 44 vCPU-minutes."]}}